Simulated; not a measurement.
{"reaction": "Al(tBu)3 + HF → Al(tBu)2F + isobutane", "what": "Exchange of tBu in tris(tert-butyl)aluminium with HF, in the gas", "ligands": {"tBu": "tert-butyl"}, "about": "Each species is calculated as one uncharged molecule in vacuum, in its lowest form found, whatever its form in a real solid, liquid or vapour. Molecules are chosen to fill series, and some have never been made.", "series": ["Exchange of X in AlX3 with HF, in the gas", "Exchange of tBu in Al(tBu)3 with a co-reactant, in the gas"], "method": {"program": "The DFT code, in Gaussian basis sets, with all electrons and scalar relativity (X2C).", "structures": "Shapes, conformers and spins were searched with the learned potential OrbMol-v2. The lowest few of each spin were then relaxed in PBE0-D3(BJ), which also gave the harmonic vibrations. That used x2c-TZVPPall on C and H, and the energies' basis on other atoms.", "energies": "Single points on those structures, each with a search for lower electronic states, in x2c-TZVPPall (quadruple zeta from K on) with added diffuse functions, and with no counterpoise correction. Open shells are unrestricted, and so is a singlet where that lowers it. Each species has the spin that is lowest in ωB97M-V, which is the main method. ωB97M(2) is a double hybrid.", "CCSD(T)": "On restricted Hartree–Fock orbitals, in x2c-TZVPPall, plus MP2's change on going to x2c-QZVPPall with added diffuse functions. Hf to Hg instead have cc-pwCVTZ-PP and cc-pwCVQZ-PP, with core potentials. The valence is correlated, with any shells just under it, and the rest is frozen. It isn't extrapolated to a complete basis.", "thermal_terms": "An ideal gas at 1 bar, of rigid rotors with PBE0-D3(BJ)'s unscaled harmonic vibrations. The entropy of modes under about 100 cm⁻¹ is damped by Grimme's formula. Only one conformer counts, so entropies and free energies of floppy molecules are rough. All the methods share these terms, and the spin–orbit shift.", "charges_and_bond_orders": "Intrinsic charges and spin populations come from the DFT code's own form of intrinsic atomic orbitals, and bond orders are Wiberg–Mayer indices in similar orbitals.", "spin_orbit_coupling": "Only degenerate radicals' first-order lowering is counted, from their PBE0 orbitals, or for a free atom from the DFT code's built-in PBE atom."}, "check_against_measurements": "On 30 measured exchange enthalpies (nearly all the mean, per ligand, of replacing all of a centre's halides, methyls or hydrides with HF or water), ωB97M-V is off by a mean of 5 kJ/mol (11%), and passes the marks that were set beforehand. Its changes between like molecules are 19% off, and 58 of the 58 clear ones have the right sign. The other methods' mean errors are PBE0-D3(BJ) 15% on 32, r²SCAN-D4 10% on 32, ωB97M(2) 9.7%, CCSD(T) 7.6%. Cases that the two ωB97M functionals were probably fitted to don't count for those.", "check_of_the_search": "Of 139 random reactions that were searched again, with 2.5 times the effort and other random starts, 0 of 263 species and 2 of 32 saddles came out over 4 kJ/mol lower. The largest fall in a barrier was 41 kJ/mol (13%). The reaction enthalpies moved by a mean of 0.1 kJ/mol (0.04%). That leaves out 1 whose repeat hadn't ended.", "products_less_reactants": {"enthalpy_at_298_K_kJ_per_mol": {"ωB97M-V": -220.6, "PBE0-D3(BJ)": -214.3, "r²SCAN-D4": -229.6, "ωB97M(2)": -222.2, "CCSD(T)": -221.5}, "agreement": "The 5 values agree on its sign. They span 15 kJ/mol, or 7% of ωB97M-V's.", "its_parts_kJ_per_mol": {"ωB97M-V electronic energy": -225.7, "spin–orbit shift": 0.0, "PBE0-D3(BJ) zero-point energy": 8.7, "heating to 298 K": -3.5}, "PBE0-D3(BJ)_entropy_at_298_K_J_per_mol_K": 49, "ωB97M-V_Gibbs_energy_at_1_bar_kJ_per_mol": {"298 K": -235, "500 K": -245, "700 K": -253}, "D3(BJ)_dispersion's_part_of_PBE0's_value_kJ_per_mol": 21.7}, "barrier": {"path": "One step, in the reactant's spin, in which one molecule of the co-reactant binds to the centre, and passes a hydrogen to the leaving ligand's donor atom. No other mechanism was searched, and one may be faster. Any complex of the two reactants isn't calculated here. Where a Lewis acid meets a base such as NH3 or H2O, the barrier from their complex can be higher by 100 kJ/mol or more.", "search": "It's the lowest found in 32 tries with the learned potential OrbMol-v2, refined in PBE0-D3(BJ). Only the potential's own saddle, which lies close by, was followed downhill to both sides.", "check_against_measurements": "This kind of step is unchecked, as the check had no such case. A check on 9 measured activation energies (of β-hydride elimination from alkyls of B, Al and Ga, and of the decay of SiH4, Si2H6 and GeH4) missed its marks, as only 5 gave a saddle in PBE0. With ωB97M-V added for such saddles, 9 of the same cases give one, and ωB97M-V is off by a mean of 10 kJ/mol (6.3%), and most on Si2H6, whose saddle lies under its products. Its changes between like molecules are 83% off, and too few are clear for a verdict.", "notes": ["The saddle lies below the separate reactants, which first bind to each other."], "from_the_separate_reactants_to_the_saddle_without_tunnelling": {"enthalpy_at_298_K_kJ_per_mol": {"ωB97M-V": -31.1, "PBE0-D3(BJ)": -31.1, "r²SCAN-D4": -41.8, "ωB97M(2)": -25.1, "CCSD(T)": -23.3}, "agreement": "The 5 values agree on its sign. They span 19 kJ/mol, or 60% of ωB97M-V's.", "its_parts_kJ_per_mol": {"ωB97M-V electronic energy": -30.1, "spin–orbit shift": 0.0, "PBE0-D3(BJ) zero-point energy": 4.6, "heating to 298 K": -5.6}, "PBE0-D3(BJ)_entropy_at_298_K_J_per_mol_K": -145, "ωB97M-V_Gibbs_energy_at_1_bar_kJ_per_mol": {"298 K": 12, "500 K": 42, "700 K": 71}, "D3(BJ)_dispersion's_part_of_PBE0's_value_kJ_per_mol": -10.4}, "saddle_in_PBE0-D3(BJ)": {"imaginary_wavenumber_cm⁻¹": 284, "breaking": [{"bond": "F–H", "length_Å": 1.006, "order": 0.56}, {"bond": "Al–C", "length_Å": 2.098, "order": 0.57}], "forming": [{"bond": "C–H", "length_Å": 1.728, "order": 0.15}, {"bond": "Al–F", "length_Å": 2.045, "order": 0.24}], "moving_hydrogen's_intrinsic_charge_e": 0.44, "centre's_intrinsic_charge_e": 1.04, "atoms_Å": "Al 0.000 0.000 0.000; C -2.598 0.681 0.998; C -1.133 0.819 1.423; C -0.982 0.136 2.779; C -0.805 2.304 1.581; H -2.892 -0.364 0.865; H -3.254 1.103 1.771; H -2.816 1.209 0.068; H 0.024 0.237 3.193; H -1.671 0.587 3.507; H -1.219 -0.931 2.733; H -1.476 2.768 2.317; H -0.924 2.858 0.646; H 0.218 2.467 1.932; C 1.204 1.687 -2.054; C 0.045 0.705 -1.869; C -1.253 1.450 -2.185; C 0.187 -0.429 -2.885; H 2.180 1.216 -1.914; H 1.192 2.100 -3.072; H 1.144 2.535 -1.365; H -2.130 0.799 -2.120; H -1.421 2.301 -1.522; H -1.219 1.841 -3.212; H 0.184 -0.022 -3.906; H 1.115 -0.990 -2.764; H -0.639 -1.142 -2.819; C 1.688 -2.081 1.768; C 1.704 -1.050 0.629; C 2.358 0.229 1.183; C 2.594 -1.586 -0.491; H 1.305 -3.058 1.453; H 1.086 -1.752 2.615; H 2.711 -2.251 2.127; H 2.423 1.032 0.440; H 3.389 0.011 1.493; H 1.835 0.621 2.058; H 3.587 -1.840 -0.096; H 2.740 -0.856 -1.287; H 2.189 -2.492 -0.950; F -0.703 -1.918 -0.114; H 0.245 -1.882 0.222"}}, "rates": {"method": "Transition-state theory for this one path, with no tunnelling or recrossing, for a free precursor molecule in 100 Pa of the co-reactant. It's capped where the step or its reverse would outrun the collisions of hard spheres 5 Å across. Where the two bind by over about 90 kJ/mol, most of the precursor can be held as their complex, and reacts more slowly than this. It's the forward rate alone, in the high-pressure limit, so a small molecule at a reactor's pressure can be far slower, and a surface far faster. The rates aren't checked against measurements, and an error of 10 kJ/mol changes one 8-fold at 300 °C. The methods share their entropies, whose error can be tenfold too, and isn't in the spread.", "200 °C": {"log10_of_the_rate_per_s": {"ωB97M-V": 5.8, "PBE0-D3(BJ)": 5.8, "r²SCAN-D4": 7.0, "ωB97M(2)": 5.2, "CCSD(T)": 5.0}, "spread_across_methods_in_powers_of_ten": 2.0, "at the cap that the reactants' meeting sets": ["r²SCAN-D4"], "in_ωB97M-V": {"set_by": "the saddle", "ΔH_kJ_per_mol": -32, "log10_of_the_prefactor_of_exp(−ΔH/RT)_per_s": 2.3}}, "300 °C": {"log10_of_the_rate_per_s": {"ωB97M-V": 5.3, "PBE0-D3(BJ)": 5.3, "r²SCAN-D4": 6.3, "ωB97M(2)": 4.8, "CCSD(T)": 4.6}, "spread_across_methods_in_powers_of_ten": 1.7, "in_ωB97M-V": {"set_by": "the saddle", "ΔH_kJ_per_mol": -32, "log10_of_the_prefactor_of_exp(−ΔH/RT)_per_s": 2.4}}, "400 °C": {"log10_of_the_rate_per_s": {"ωB97M-V": 4.9, "PBE0-D3(BJ)": 4.9, "r²SCAN-D4": 5.8, "ωB97M(2)": 4.5, "CCSD(T)": 4.3}, "spread_across_methods_in_powers_of_ten": 1.4, "in_ωB97M-V": {"set_by": "the saddle", "ΔH_kJ_per_mol": -32, "log10_of_the_prefactor_of_exp(−ΔH/RT)_per_s": 2.4}}}, "species": [{"species": "Al(tBu)3", "name": "tris(tert-butyl)aluminium", "formula": "C12H27Al", "spin": "singlet", "starts_relaxed": {"by the learned potential": 32, "by DFT, until clearly higher": 2}, "in_PBE0-D3(BJ)": {"bonds_to_the_centre": [{"ligand": "tBu", "count": 3, "distances_Å": {"Al–C": 2.003}, "bond_order": 0.77, "relaxed_force_constant_N_per_m": 188, "ligand's_intrinsic_charge_e": -0.34}], "angles_degrees": {"C–Al–C": [120]}, "centre's_charge_e": {"intrinsic": 1.02, "Bader": 2.24}, "dipole_moment_D": 0.14, "highest_filled_level_eV": -6.4, "orbital_gap_eV": 5.63, "zero_point_energy_kJ_per_mol": 951.7, "entropy_at_298_K_J_per_mol_K": 565, "strongest_harmonic_infrared_bands_[cm⁻¹,km/mol]": [[591, 105], [831, 88], [2991, 559], [3060, 86], [3073, 198]], "atoms_Å": "Al 0.000 0.000 0.000; C -2.726 0.509 0.965; C -1.268 0.715 1.375; C -1.090 0.148 2.780; C -0.977 2.220 1.425; H -2.995 -0.551 0.927; H -3.394 0.982 1.699; H -2.955 0.945 -0.008; H -0.075 0.276 3.162; H -1.764 0.663 3.479; H -1.331 -0.916 2.828; H -1.657 2.716 2.132; H -1.115 2.709 0.456; H 0.042 2.435 1.764; C 0.957 1.593 -2.113; C -0.177 0.580 -1.908; C -1.494 1.264 -2.260; C 0.022 -0.585 -2.878; H 1.943 1.166 -1.910; H 0.970 1.945 -3.154; H 0.841 2.479 -1.480; H -2.345 0.583 -2.186; H -1.705 2.129 -1.626; H -1.462 1.627 -3.298; H 0.001 -0.220 -3.915; H 0.976 -1.092 -2.735; H -0.771 -1.333 -2.788; C 1.297 -2.143 1.535; C 1.637 -0.995 0.585; C 2.470 0.045 1.347; C 2.495 -1.556 -0.544; H 0.715 -2.926 1.039; H 0.735 -1.814 2.409; H 2.220 -2.616 1.901; H 2.789 0.872 0.704; H 3.383 -0.418 1.746; H 1.933 0.474 2.197; H 3.412 -2.001 -0.132; H 2.804 -0.792 -1.260; H 1.979 -2.343 -1.099"}}, {"species": "HF", "name": "hydrogen fluoride", "formula": "HF", "smiles": "F", "spin": "singlet"}, {"species": "Al(tBu)2F", "name": "bis(tert-butyl)fluoroaluminium", "formula": "C8H18AlF", "spin": "singlet", "starts_relaxed": {"by the learned potential": 32, "by DFT, until clearly higher": 3}, "in_PBE0-D3(BJ)": {"bonds_to_the_centre": [{"ligand": "tBu", "count": 2, "distances_Å": {"Al–C": 1.974}, "bond_order": 0.75, "relaxed_force_constant_N_per_m": 207, "ligand's_intrinsic_charge_e": -0.34}, {"ligand": "F", "count": 1, "distances_Å": {"Al–F": 1.663}, "bond_order": 0.67, "relaxed_force_constant_N_per_m": 417, "ligand's_intrinsic_charge_e": -0.6}], "angles_degrees": {"C–Al–C": [127], "C–Al–F": [116, 117]}, "centre's_charge_e": {"intrinsic": 1.28, "Bader": 2.33}, "dipole_moment_D": 1.72, "highest_filled_level_eV": -6.61, "orbital_gap_eV": 6.06, "zero_point_energy_kJ_per_mol": 639.8, "entropy_at_298_K_J_per_mol_K": 495, "strongest_harmonic_infrared_bands_[cm⁻¹,km/mol]": [[807, 86], [837, 97], [1500, 74], [2998, 297], [3067, 96]], "atoms_Å": "Al 0.000 0.000 0.000; C 0.341 2.535 -1.400; C -0.748 1.621 -0.842; C -1.724 1.250 -1.956; C -1.509 2.371 0.258; H 0.902 2.062 -2.210; H -0.105 3.451 -1.808; H 1.060 2.841 -0.635; H -1.225 0.747 -2.789; H -2.518 0.588 -1.603; H -2.199 2.154 -2.361; H -0.856 2.680 1.080; H -2.322 1.773 0.680; H -1.962 3.284 -0.152; C 2.857 -0.069 -0.074; C 1.723 -0.153 0.952; C 1.871 1.001 1.945; C 1.818 -1.480 1.699; H 3.829 -0.129 0.433; H 2.824 -0.889 -0.797; H 2.844 0.871 -0.633; H 1.820 1.979 1.458; H 1.105 0.978 2.726; H 2.845 0.944 2.449; H 2.790 -1.562 2.205; H 1.721 -2.337 1.029; H 1.043 -1.578 2.464; F -0.959 -1.358 -0.056"}}, {"species": "isobutane", "name": "isobutane", "formula": "C4H10", "smiles": "CC(C)C", "spin": "singlet"}], "run_times": ["search over shapes, conformers and spins, with the learned potential OrbMol-v2, 4 runs (2 to 40 atoms): 10 to 364 s each on 4 vCPUs (AMD EPYC).", "PBE0-D3(BJ) relaxations and vibrations, in the DFT code, 2 runs (28 to 40 atoms): 231 to 341 s each on 16 vCPUs (AMD EPYC).", "single points in four functionals, with PBE0's charges and bond orders, in the DFT code, 3 runs (28 to 42 atoms): 99 to 262 s each on 16 vCPUs (AMD EPYC).", "PBE0-D3(BJ) relaxations and vibrations, in the DFT code, 2 runs (2 to 14 atoms): 4 to 44 s each on 4 vCPUs (AMD EPYC).", "single points in four functionals, with PBE0's charges and bond orders, in the DFT code, 2 runs (2 to 14 atoms): 9 to 52 s each on 4 vCPUs (AMD EPYC).", "CCSD(T) in a triple-zeta basis, and MP2 in a quadruple-zeta one, in the DFT code, 3 runs (28 to 42 atoms): 32 to 104 s each on one H200.", "CCSD(T) in a triple-zeta basis, and MP2 in a quadruple-zeta one, in the DFT code (2 atoms): 3 s on 4 vCPUs (AMD EPYC).", "CCSD(T) in a triple-zeta basis, and MP2 in a quadruple-zeta one, in the DFT code (14 atoms): 26 s on 16 vCPUs (AMD EPYC).", "search for the saddle point, with the learned potential OrbMol-v2 (42 atoms): 1,784 s on 4 vCPUs (AMD EPYC).", "PBE0-D3(BJ) saddle search and vibrations, in the DFT code (42 atoms): 298 s on 16 vCPUs (AMD EPYC)."]}